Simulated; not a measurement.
{"formula": "K2TlCrBr6", "space_group": "P2_1/c", "property": "magnetic ground state among collinear orders", "method": {"name": "r²SCAN+U+rVV10 (U = 1 eV on Cr)", "program": "dft", "known_error": "On oxides and halides with a U in our tests, it told rightly whether a magnet has a net moment or is an antiferromagnet in 158 of 184, missed measured ordered moments by 0.3 μB on average, and gave an order to 10 of 11 that really have none. Its competing phases and elements may have used any of our builds. Put on one zero, their energies agreed within 0.13 meV per atom in nine of ten, but about one magnetic run in fifty ended in another state."}, "notes": ["The moments are spins alone, and a site's is that within a sphere whose radius is about 0.4 of its atom's shortest bond.", "The values with spin–orbit coupling rest on a further run, with no atom moved and the spins started along c. All the others leave it out.", "In our tests on five chlorides and bromides, the gap in r²SCAN with a U was up to 1.5 eV too narrow."], "caution": "Some of these results are doubtful; see the notes after them.", "structure": {"cell": {"a": 7.303, "b": 8.064, "c": 13.129, "beta": 124.89}, "sites": [["K", "4e", 0.2939, 0.093, 0.7546], ["Tl", "2a", 0, 0, 0], ["Cr", "2d", 0.5, 0, 0.5], ["Br", "4e", 0.1613, 0.0345, 0.2801], ["Br", "4e", 0.2621, 0.6565, 0.0516], ["Br", "4e", 0.4118, 0.2262, 0.0592]], "relaxed_in": "r²SCAN+U+rVV10 (U = 1 eV on Cr)", "starting_structure": "a calculated one from the Alexandria database"}, "values": {"magnetic_order": "antiferromagnetic", "kind_of_order_is_decided_in_this_method": true, "net_moment_μB_per_formula_unit": 0.0, "site_moments_μB": {"Cr": [2.93, -2.93]}, "with_spin_orbit": {"sizes_of_spin_moments_μB": {"Cr": 2.94}}, "without_it_on_the_same_k_points": {"sizes_of_spin_moments_μB": {"Cr": 2.93}}, "list_of_orders": [{"order": "the ground state's order (spins opposed in all of the Cr–Cr pairs at 7.30 Å and none at 7.60 Å)", "energy_meV_per_magnetic_atom": -2.0}, {"order": "spins opposed in all of the Cr–Cr pairs at 7.30 Å and all at 7.60 Å", "energy_meV_per_magnetic_atom": -1.6}, {"order": "spins opposed in none of the Cr–Cr pairs at 7.30 Å and half at 7.60 Å", "energy_meV_per_magnetic_atom": -1.3}, {"order": "spins opposed in all of the Cr–Cr pairs at 7.30 Å and half at 7.60 Å", "energy_meV_per_magnetic_atom": -1.2}, {"order": "parallel spins", "energy_meV_per_magnetic_atom": 0}]}, "ground_state": {"method": "r²SCAN+U+rVV10", "program": "dft", "energy_above_hull_meV_per_atom": 21}, "notes_on_the_results": {"notes": ["By their coarse meshes of k-points, the list's energies can be several meV off.", "Spins are opposed in all of the Cr–Cr pairs at 7.30 Å and in none at 7.60 Å. The spins form alternating (1 0 −2) layers, 6.1 Å apart. With its spins parallel, the net moment is 3.00 μB per formula unit, which counts the spin outside the spheres too.", "This is the lowest state found from seven collinear starts. The list's distances and energies, per Cr, are from rougher runs with fewer k-points, on the structure relaxed from parallel spins. With the full k-points, and relaxed only where that promised a gain, this state lies 2.0 meV per Cr below parallel spins. Relaxing this order promised next to no gain, so its structure is the one to which the parallel start relaxed. The list leaves out further states, from −1.1 up."]}}